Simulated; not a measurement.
{"formula": "Ca3ZrSi2O9", "space_group": "P2_1/c", "property": "point defect", "of": {"defect": "Zr on Si's site", "site": ["Si", "4e", 0.1674, 0.6234, 0.6833]}, "method": {"name": "HSE06 supercell at one k-point, with the atoms held where r²SCAN left them after a search in PBEsol, and corrected for its size", "program": "VASP 6.6.1, with our DFT code for the band gap and the permittivities, and pydefect 0.10.1 for the correction", "known_error": "This sort of defect wasn't checked systematically, but donors' levels deeper than 0.1 eV were 0.3 eV from measured ones on average, and anion vacancies' 0.5 eV; it binds localised holes less deeply than our study in r²SCAN, by up to 2 eV in the widest gaps."}, "notes": ["An electron that might trap itself beside it wasn't sought.", "The remaining notes are on the crystal's structure and ground state.", "The gap in r²SCAN is typically 20 to 30% too narrow, by our tests."], "caution": "Some of these results are doubtful; see the notes after them.", "structure": {"cell": {"a": 7.374, "b": 10.181, "c": 10.425, "beta": 91.09}, "sites": [["Ca", "4e", 0.1183, 0.1721, 0.0883], ["Ca", "4e", 0.3646, 0.0788, 0.3871], ["Ca", "4e", 0.3732, 0.6955, 0.4003], ["Zr", "4e", 0.1228, 0.5643, 0.1149], ["Si", "4e", 0.1674, 0.6234, 0.6833], ["Si", "4e", 0.4017, 0.1352, 0.809], ["O", "4e", 0.0856, 0.0047, 0.2532], ["O", "4e", 0.095, 0.111, 0.511], ["O", "4e", 0.1063, 0.7363, 0.2436], ["O", "4e", 0.1418, 0.6191, 0.5308], ["O", "4e", 0.3061, 0.5002, 0.2631], ["O", "4e", 0.3425, 0.6083, 0.0154], ["O", "4e", 0.3557, 0.235, 0.2246], ["O", "4e", 0.3792, 0.1679, 0.9585], ["O", "4e", 0.3834, 0.6063, 0.7265]], "relaxed_in": "r²SCAN", "starting_structure": "a measured one from the Crystallography Open Database"}, "values": {"stable_charges": null, "transition_levels": null}, "ground_state": {"method": "r²SCAN", "program": "our DFT code", "energy_above_hull_meV_per_atom": 0, "magnetic_order": "none"}, "notes_on_the_results": {"notes": ["Charges from +4 to −4 were calculated, in a supercell of 120 atoms whose images lie 12.6 Å apart. There, at one mean-value k-point, away from Γ, VASP relaxed 37 defect structures with PBEsol, and then, with r²SCAN, the best at each charge that the defect held. A relaxation stops, often at its first step in the second functional, once it is predicted to gain under 4 meV more in the first or 8 meV in the second, and that gain is counted. One that runs out of steps may have up to 50 meV left. The size correction (after Kumagai and Oba) uses a static permittivity of 10.1 to 12.6 by axis. Of two sites it is on the one that is lowest at a charge of 0, by 0.14 eV in PBEsol. Its other charges were started only there, and on another site its levels may differ.", "VASP then ran HSE06 on eight of the defect's structures and on the perfect cell, with the atoms held. Those are the states that were stable in r²SCAN or might become so, with any other spin that lay lowest in PBEsol but that neither of the two could hold, and the hybrid hasn't tested any other charge. The valence-band top is the perfect cell's highest level, moved by r²SCAN's step from its k-point to the true top, and the gap of 6.3 eV is HSE06's by our DFT code.", "Its levels in HSE06 aren't settled, since the study in r²SCAN, with self-interaction taken out, traps a hole on it, and the hybrid binds it less than that study does, and by under 0.6 eV if at all, on a structure from that study.", "Counting from the valence-band top, the study from r²SCAN's energies, in the same gap, has (+3/+1) unsettled at 0.45 eV; (+1/0) at 1.02 eV; (0/−1) at 5.54 eV; (−1/−3) at 5.68 eV; (−3/−4) at 6.22 eV. That study's energy at a charge of +1 isn't plain r²SCAN's, whose self-interaction tends to spread a carrier. The trapped hole's energy is taken from its orbital, as calculated in the same structure without that carrier. Not all of that study's levels are settled.", "These further numbers aren't settled. By HSE06's own states, at +3, +2, +1, 0, −1, −2, −3 and −4, the metastable (+1/0) lies 0.30 eV above the valence-band top, (+3/+2) lies 0.59 eV above the valence-band top, (+2/0) lies 0.69 eV above the valence-band top and (0/−3) lies 0.64 eV below the conduction-band bottom."]}, "run_times": {"this_property": ["Our DFT code, r²SCAN single point (60 atoms, 12 k-points): 11 s on 16 vCPUs (AMD EPYC).", "Our DFT code, HSE06 single point with band energies (60 atoms, 12 k-points, bands at 4 k-points): 5.7 min on 32 vCPUs (AMD EPYC).", "Our DFT code, r²SCAN single point with band energies (60 atoms, 36 k-points, bands at 4 k-points): 20 s on 16 vCPUs (AMD EPYC).", "Our DFT code, r²SCAN DFPT Γ-point phonons, permittivity and Born charges with their ground state (60 atoms, 12 k-points, further k-points of its own for the field's response): 5.7 min on 16 vCPUs (AMD EPYC).", "pydefect, finite-size charge corrections, 55 runs: 2 to 4 s each on 4 vCPUs, summing to 2.4 min.", "Its runs, timed or not, include those on the perfect crystal, and the semilocal search for the defect's structures."]}}